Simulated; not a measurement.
{"formula": "LaRu2Si2", "space_group": "I4/mmm", "property": "phonon-limited electrical resistivity", "method": {"name": "Harmonic phonons and their coupling to the electrons by linear response in r²SCAN, without spin–orbit coupling, and then the Boltzmann equation, whose result our own script scales to the converged plasma energy", "program": "dft", "known_error": "In our tests it gave 0.35 to 1.6 times the measured resistivities of 37 compounds, and typically 0.85 times."}, "notes": ["The mesh of phonons stands for a supercell 12 Å wide. The electrons' smearing of 0.4 eV, with which the phonons were calculated, can hide a weak charge-density wave. For the sums over the Fermi surface, the phonons and their coupling were interpolated onto a much denser mesh.", "The resistivity that is given without an axis is the inverse of the conductivity's mean over directions, the mean free path is a mean too, and the plasma energy a root mean square.", "In our tests on 20 superconductors, λ in r²SCAN was typically 1.5 times the value inferred from experiment."], "caution": "Some of these results are doubtful; see the notes after them.", "values": {"resistivity_300K_microohm_cm": 17, "resistivity_by_axis_300K_microohm_cm": {"a": 25, "c": 10}, "resistivity_rise_300K_percent_per_K": 0.38, "resistivity_77K_microohm_cm": 2.4, "resistivity_of_8nm_wire_along_best_of_three_axes_300K_microohm_cm": 21, "current_weighted_mean_free_path_300K_nm": 10, "drude_lifetime_300K_fs": 17, "electronic_thermal_conductivity_by_wiedemann_franz_300K_W_per_m_K": 44, "plasma_energy_eV": 4.2, "plasma_energy_by_axis_eV": {"a": 3.4, "c": 5.5}, "root_mean_square_fermi_speed_1e6_m_per_s": 0.58, "states_of_both_spins_at_fermi_level_per_eV_per_atom": 0.36, "electron_phonon_coupling_lambda": 0.25, "transport_electron_phonon_coupling": 0.26, "phonon_energy_below_which_half_of_the_transport_coupling_lies_meV": 15, "phonon_energy_below_which_half_of_the_resistivity_at_77K_lies_meV": 14}, "structure": {"cell": {"a": 4.228, "c": 10}, "sites": [["La", "2a", 0, 0, 0], ["Ru", "4d", 0, 0.5, 0.25], ["Si", "4e", 0, 0, 0.3583]], "relaxed_in": "r²SCAN", "starting_structure": "a calculated one from the Materials Project"}, "ground_state": {"method": "r²SCAN", "program": "dft", "energy_above_hull_meV_per_atom": 0, "magnetic_order": "none"}, "notes_on_the_results": {"notes": ["In μΩ cm, the resistivity is 1207 times the transport coupling, λ_tr, over the square of the plasma energy in eV, times 0.93 for how fully 300 K excites the phonons, and times 0.99 for the rest: the current favours the states that scatter least, and the bands change within kT of the Fermi level. The rise with temperature and the value at 77 K are by Ziman's formula, which at 77 K lay 10 to 80% above the full Boltzmann equation in our tests.", "The wire is a square one along c, the best of three directions at right angles, whose walls scatter every electron diffusely. Wires in other directions may differ: in our two tests on cubic metals, they gave up to 7% more in NiAl, and about twice as much in ReO₃.", "The mean free path isn't scaled to the converged plasma energy, and its convergence with the mesh for the Fermi surface wasn't checked. With an eighth of the points on the mesh for the Fermi surface, the resistivity comes out within 1%, and the wire's differs by under 1%. The full mesh's density of states is within 3% of the converged one. The phonons' own mesh wasn't refined. At q = (0.5, 0, 0.5) in the reciprocal axes of the cell that is given, where a distortion would double the primitive cell, the phonons are merely interpolated, so an instability there could be missed."]}, "run_times": {"this_property": ["r²SCAN single point, 2 runs (5 atoms): 4 s (128 k-points) and 7 s (972 k-points) on 4 vCPUs (AMD EPYC).", "r²SCAN relaxation (5 atoms, 512 k-points, 4 steps): 9 s on 4 vCPUs (AMD EPYC).", "r²SCAN DFPT electron–phonon coupling with its ground state, Boltzmann resistivity and Eliashberg equations (5 atoms, 432 k-points, 16-point q-mesh, 8,192-point fine k- and q-mesh): 33 min on 16 vCPUs (AMD EPYC).", "Together these used 8.9 vCPU-hours."]}}